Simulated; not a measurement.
{"formula": "AsTeAt", "space_group": "P3m1", "property": "refractive index and optical absorption", "method": {"name": "r²SCAN with spin–orbit coupling, by independent particles, with the shift that would give HSE06's gap without the coupling, and without excitons, local fields or phonons", "program": "dft", "known_error": "In our tests it missed 15 measured gaps of compounds of Tl, Pb or Bi by 0.4 eV on average, mostly too low, and eight refractive indices were 4% too high."}, "notes": ["Each transition is smeared by 0.1 eV, which limits how well an onset is placed.", "The remaining notes are on the crystal's structure and ground state.", "Nearly all the compounds of At from which the hull is built are copies of like elements' compounds, so a missing competing phase is likelier than usual.", "Spin–orbit coupling, left out unless a result names it, is strong in At. In our r²SCAN tests it raised four astatides' formation energies by 0.2 eV per At atom, lowered KAtF₄'s by as much, and narrowed the astatides' gaps by up to 0.9 eV.", "The ground state's two gaps alone don't show whether spin–orbit coupling has inverted the bands.", "Without spin–orbit coupling, a narrow gap in r²SCAN+rVV10 of a compound of Sb, Te, Hg or Tl can be too wide as well as too narrow.", "With spin–orbit coupling a gap in r²SCAN+rVV10 is usually too narrow, unless the bands are inverted, so it needn't be nearer the real one than the gap without."], "caution": "Some of these results are doubtful; see the notes after them.", "values": {"refractive_index_at_long_wavelengths": 4.96, "electronic_permittivity": 24.6, "refractive_index_at_589_nm": 4.66, "refractive_index_at_589_nm_by_polarisation": {"across c": 4.63, "along c": 4.96}, "birefringence_at_long_wavelengths": 1.093, "birefringence_at_589_nm": 0.331, "abbe_number": null, "onset_of_direct_absorption_at_1_per_μm_eV": 0.79, "onset_above_band_gap_eV": 0.21, "onset_of_direct_absorption_at_10_per_μm_eV": 0.87, "direct_absorption_at_589_nm_per_μm": 63, "efficiency_of_an_ideal_solar_cell_0.5_μm_thick_by_direct_absorption_percent": 15.8}, "structure": {"cell": {"a": 4.092, "c": 6.821}, "sites": [["As", "1a", 0, 0, 0], ["Te", "1b", "1/3", "2/3", 0.2228], ["At", "1c", "2/3", "1/3", 0.7037]], "relaxed_in": "r²SCAN+rVV10", "starting_structure": "a guess, made by putting other elements into another crystal's structure, with its cell estimated from like compounds, by learned potentials and a fit to DFT's volumes"}, "ground_state": {"method": "r²SCAN+rVV10", "program": "dft", "energy_above_hull_meV_per_atom": 9, "magnetic_order": "none"}, "notes_on_the_results": {"notes": ["Every transition is moved up by 0.26 eV, which without the coupling would make the least direct gap 1.32 eV, as in HSE06. The coupling narrows r²SCAN's least direct gap by 0.54 eV, to 0.53 eV, which the shift makes 0.79 eV. It narrows r²SCAN's band gap by 0.60 eV, and the same change turns the 1.18 eV in HSE06 into 0.58 eV.", "The polarisations' onsets lie close together: their spread, from where one reaches 1 per μm to where all do, is 0.01 eV.", "Up to 8 eV, the mean ε₂, smoothed by 0.1 eV, has a peak of 28 at 1.9 eV.", "Light of 589 nm lies above the direct gap, so the index there is the real part of a complex one, which we haven't tested and which can change fast with the wavelength. The mean index doesn't rise from 656 nm to 486, where it is 5.12 and 4.14, so it has no Abbe number.", "Sunlight (AM1.5G) offers 63.2 mA/cm² above the band gap of 0.58 eV, of which a film 500 nm thick on a mirror, with no reflection at its front, absorbs 55.2 by direct transitions. With only the radiative loss of a perfect absorber with that gap, a film's efficiency would be 15.8%.", "Without the coupling, by the same functional and shift, absorption would reach 1 per μm at 1.32 eV, which is 0.14 eV above its band gap of 1.18 eV; at 589 nm the absorption would be 50 per μm and the index 5.22; a film's efficiency would be 28.7%.", "Local fields would lower the index and the absorption most for light polarised perpendicular to its layers. In our tests on four layered semiconductors, that index less the one within the layers was 0.2 to 0.6 too high, so a large birefringence may be half the real one, and a small one many times too small or of the wrong sign. The coupling could be strong enough here to have inverted the bands, which this crystal's symmetry wouldn't show. If it has, this isn't an ordinary insulator's spectrum.", "The remaining notes are on the crystal's structure and ground state.", "The crystal lies 9 meV per atom above another structure of this formula, one built by analogy with a form of AsSeI, in space group P2_1/m."]}, "run_times": {"this_property": ["r²SCAN single point, 2 runs (3 atoms): 4 s (144 k-points) and 14 s (450 k-points) on 4 vCPUs.", "r²SCAN single point with band energies, 4 runs (3 atoms, 288 k-points): from 7 s (bands at 36 k-points) to 14 s (bands at 174 k-points) on 4 vCPUs (AMD EPYC), summing to 38 s.", "HSE06 single point with band energies (3 atoms, 196 k-points, bands at 6 k-points): 48 s on 16 vCPUs (Intel Xeon).", "r²SCAN+SOC single point with band energies (3 atoms, 196 k-points, with a search for the band edges over many further k-points): 74 s on 4 vCPUs (AMD EPYC).", "r²SCAN+SOC ground state and band symmetries (3 atoms, 144 k-points): 8 s on 16 vCPUs (AMD EPYC).", "r²SCAN+SOC single point with independent-particle optics (3 atoms, 450 k-points, 28,800-point k-mesh for the optics, 36 empty bands): 17 min on 16 vCPUs (AMD EPYC).", "r²SCAN single point with independent-particle optics (3 atoms, 450 k-points, 28,800-point k-mesh for the optics, 18 empty bands): 2.0 min on 16 vCPUs (AMD EPYC).", "r²SCAN single point with independent-particle optics (3 atoms, 375 k-points, 18 empty bands, k·p interpolation between the k-points): 2.5 min on 4 vCPUs (AMD EPYC).", "Together these used 5.7 vCPU-hours."]}}